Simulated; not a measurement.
{"formula": "NbVGa", "space_group": "Imma", "property": "magnetocrystalline anisotropy and orbital moments", "method": {"name": "r²SCAN with spin–orbit coupling, in the projected form, by second variation, summed by tetrahedra, without the spins' canting", "program": "dft", "known_error": "On 20 ferromagnetic metals in our tests, given their measured structures and orders, it had the measured easy direction for 16 and the anisotropy constant within a factor of two for 10, but another order can reverse its sign. r²SCAN has no unique form for spins that can tilt. On 60 random magnets with small cells, in the DFT code but with smearing, older PAW data and coarser k-meshes, the spin–orbit part in its multicollinear form, which we trust less, differed from the projected form's by a median of 21%, and had the other sign for 6."}, "notes": ["The anisotropy is for 0 K, and includes the dipolar energy. We haven't tested the orbital moments against measurements."], "caution": "The crystal's structure or ground state is in some doubt; see the notes after the results.", "values": {"anisotropy_constant_MJ_per_m3": 0.019, "anisotropy_energy_meV_per_magnetic_atom": 0.0055, "easy_axis": "a", "hard_axis": "b", "direction_is_clear_of_the_k_point_error": true, "orbital_moments_μB": {"spins along a": {"V": -0.027}, "spins along c": {"V": -0.019}}}, "structure": {"cell": {"a": 4.909, "b": 5.134, "c": 7.293}, "sites": [["Nb", "4e", 0, 0.25, 0.6271], ["V", "4c", 0.25, 0.25, 0.25], ["Ga", "4a", 0, 0, 0]], "relaxed_in": "r²SCAN", "starting_structure": "a calculated one from the Alexandria database"}, "ground_state": {"method": "r²SCAN", "program": "dft", "energy_above_hull_meV_per_atom": 73, "magnetic_order": "antiferromagnetic"}, "notes_on_the_results": {"notes": ["In the calculated order, spins are opposed in all of the V–V pairs at 2.45 Å. The real crystal's pattern can be another.", "Spin–orbit coupling is added to the collinear state by second variation. In r²SCAN the spin moments within atomic spheres are V ±0.72 μB.", "The easiest direction is a. Spins along c cost 0.0055 meV per magnetic atom more, and along b, the hardest, 0.0411. The barrier between the first two is K = 0.0192 MJ/m³, to within about 0.0046 from the k-points and how they are summed.", "In meV per magnetic atom, the energy along c less that along a is made of +0.0143 from spin–orbit coupling in second variation with smearing, −0.0016 from removing the smearing and −0.0072 from the dipolar fields between the atoms (without a sample's shape). Half the change in each element's spin–orbit energy is Nb −0.0065, V +0.0162, Ga +0.0031. That splits what two elements cause together equally between them, and would add up to the first part if second order were exact.", "Orbital moments are means over a site's atoms, projected on orthogonalised (Löwdin) atomic orbitals, in second variation, and positive where parallel to the atom's spin.", "The dipolar part is summed over the spin density of the run without spin–orbit coupling. It leaves out each atom's field on itself, taking an atom to be all the points that lie nearest to it. With touching spheres as the atoms, it would be −0.0079 meV per magnetic atom, in place of −0.0072.", "In its projected form, r²SCAN sees the spin density only along the direction that is being tested, so a tilt of the spins away from that direction has no exchange field. Symmetry lets the spins cant when they lie along some of these directions. The projected form leaves out the energy of that canting, which can exceed the whole anisotropy, and reverse its sign.", "The finest k-mesh has 1,728 points. The directions' energies are summed on it by tetrahedra, which have no smearing but converge more slowly with the k-mesh. The density, the spin and orbital moments and the elements' shares have a Gaussian smearing of 0.1 eV. The PAW data and the cutoff, of 429 eV, are the defaults of the DFT code.", "The remaining notes are on the crystal's structure and ground state.", "DFT often gives a metal weak moments that the real one lacks, so this one's may not be real."]}, "run_times": {"this_property": ["r²SCAN single point (12 atoms, 216 k-points, spin-polarised): 76 s on 4 vCPUs (Intel Xeon).", "NumPy and SciPy, dipolar sum over the spin density: 12 s on 4 vCPUs (Intel Xeon).", "r²SCAN single point with force-theorem magnetic anisotropy, continued from the converged state (12 atoms, 216 k-points, 1,728-point k-mesh for the non-self-consistent bands, spin-polarised): 11 min on 4 vCPUs (Intel Xeon).", "Together these used 52 vCPU-minutes."]}}